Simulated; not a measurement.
{"formula": "Ca5Pu3N8", "space_group": "R-3m", "property": "magnetic ground state among collinear orders", "method": {"name": "r²SCAN", "program": "dft", "known_error": "On compounds of Ce, Yb and the actinides in our tests, it told rightly whether a magnet has a net moment or is an antiferromagnet in 29 of 41, and gave moments to 30 of 43 that have no magnetic order."}, "notes": ["The moments are spins alone, and a site's is that within a sphere whose radius is about 0.4 of its atom's shortest bond.", "A label such as N1 counts that element's sites, in the structure's order.", "The values with spin–orbit coupling rest on a further run, with no atom moved and the spins started along c. All the others leave it out. A small change in an actinide's spin doesn't show that the coupling matters little.", "The polarisation is averaged over about 0.1 eV.", "A partly filled 5f shell has several states in r²SCAN, and a calculation can end in one that is up to 0.1 eV per atom above the lowest, with another gap and another ranking of the magnetic orders. In our tests, r²SCAN's volumes for metals with moments on plutonium ran from 6% too small to 10% too large.", "The moments on plutonium are the spins alone, without the orbital moment, which opposes the spin and is usually as large or larger. The real moments on plutonium, and their order, may be quite different, and in many such metals they vanish.", "r²SCAN can give a metal moments that are too large, or that the real one lacks, and can choose the wrong order."], "caution": "Some of these results are doubtful; see the notes after them.", "values": {"magnetic_order": "ferromagnetic", "kind_of_order_is_decided_in_this_method": false, "net_moment_μB_per_formula_unit": 10.0, "magnetisation_T": 0.49, "site_moments_μB": {"Pu": 3.35, "N1": -0.17, "N2": -0.18}, "spin_polarisation_at_fermi_level_percent": 100, "whole_band_gap_of_the_insulating_spin_eV": 2.3, "with_spin_orbit": {"sizes_of_spin_moments_μB": {"Pu": 3.11, "N": 0.15}, "net_spin_moment_μB_per_formula_unit": 9.54}, "without_it_on_the_same_k_points": {"sizes_of_spin_moments_μB": {"Pu": 3.35, "N": 0.18}, "net_spin_moment_μB_per_formula_unit": 10.0}, "list_of_orders": [{"order": "parallel spins", "energy_meV_per_magnetic_atom": 0}, {"order": "spins opposed in none of the Pu–Pu pairs at 3.48 Å and all at 6.00 Å", "energy_meV_per_magnetic_atom": 0.6}, {"order": "spins opposed in 1/3 of the Pu–Pu pairs at 3.48 Å and 1/3 at 6.00 Å", "energy_meV_per_magnetic_atom": 66}, {"order": "spins opposed in 1/3 of the Pu–Pu pairs at 3.48 Å and 2/3 at 6.00 Å", "energy_meV_per_magnetic_atom": 67}]}, "structure": {"cell": {"a": 6.954, "c": 16.965}, "sites": [["Ca", "3a", 0, 0, 0], ["Ca", "3b", 0, 0, 0.5], ["Ca", "9d", 0.5, 0, 0.5], ["Pu", "9e", 0.5, 0, 0], ["N", "6c", 0, 0, 0.2586], ["N", "18h", 0.1555, 0.8445, 0.5946]], "relaxed_in": "r²SCAN", "starting_structure": "a calculated one from the Alexandria database"}, "ground_state": {"method": "r²SCAN", "program": "dft", "energy_above_hull_meV_per_atom": 2}, "notes_on_the_results": {"notes": ["By their coarse meshes of k-points, the list's energies can be several meV off.", "The magnetic order is undecided, since the lowest states are too close to rank with confidence. One of them has opposed spins and no net moment, and the values are for another.", "This is the lowest state found from eight collinear starts. The list's distances and energies, per Pu, are from rougher runs with fewer k-points, on the structure relaxed from parallel spins. With the full k-points, and relaxed only where that promised a gain, the best other state lies 0.7 meV per Pu higher. The list leaves out further states, from +79 up.", "It is a half-metal, with its gap in the minority spin. DFT can miss strong correlation in the 5f bands of plutonium, so the real states at the Fermi level may be quite different.", "The ground state's bands, in r²SCAN, touch or overlap only slightly, and that functional can close a real gap.", "Spin–orbit coupling takes the ground state's density of states at the Fermi level from 0.15 to 0.21 per eV per atom."]}}